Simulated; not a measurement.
{"formula": "Y2Fe12Co5", "space_group": "R-3m", "property": "magnetic ground state among collinear orders", "method": {"name": "r²SCAN", "program": "dft", "known_error": "On metals of V to Ni other than oxides and halides in our tests, it told rightly whether a magnet has a net moment or is an antiferromagnet in 82 of 96, made strong magnets' net moments 14% too large on average, and gave moments to 13 of 22 that have no magnetic order. Its competing phases and elements may have used any of our builds. Put on one zero, their energies agreed within 0.13 meV per atom in nine of ten, but about one magnetic run in fifty ended in another state."}, "notes": ["The moments are spins alone, and a site's is that within a sphere whose radius is about 0.4 of its atom's shortest bond.", "A label such as Fe1 counts that element's sites, in the structure's order.", "Moments that are too large can reverse the polarisation's sign, as they do in iron.", "r²SCAN puts the magnetic metals Cr, Fe and Co too low in energy beside many of their compounds, so one that has been made can seem unstable, most of all where that element is among its competing phases.", "In our tests r²SCAN made most magnetic metals' net moments too large, a few by over half. A weak moment can be several times too large, and even a large one may not be real."], "caution": "Some of these results are doubtful; see the notes after them.", "values": {"magnetic_order": "ferromagnetic", "kind_of_order_is_decided_in_this_method": true, "net_moment_μB_per_formula_unit": 39.59, "magnetisation_T": 1.8, "site_moments_μB": {"Y": -0.36, "Fe1": 2.86, "Fe2": 2.83, "Co1": 2.01, "Co2": 1.82}, "spin_polarisation_at_fermi_level_percent": -57, "list_of_orders": [{"order": "parallel spins", "energy_meV_per_magnetic_atom": 0}, {"order": "spins opposed in none of the Co1–Co1 pairs at 2.29 Å, none of the Co2–Fe2 pairs at 2.42 Å, none of the Fe1–Fe2 pairs at 2.50 Å and all of the Co1–Fe2 pairs at 2.59 Å", "energy_meV_per_magnetic_atom": 123}, {"order": "spins opposed in all of the Co1–Co1 pairs at 2.29 Å, none of the Co2–Fe2 pairs at 2.42 Å, half of the Fe1–Fe2 pairs at 2.50 Å and none of the Co1–Fe2 pairs at 2.59 Å", "energy_meV_per_magnetic_atom": 233}]}, "structure": {"cell": {"a": 8.487, "c": 12.338}, "sites": [["Y", "6c", 0, 0, 0.346], ["Fe", "18f", 0.295, 0, 0], ["Fe", "18h", 0.1621, 0.8379, 0.1746], ["Co", "6c", 0, 0, 0.0926], ["Co", "9d", 0.5, 0, 0.5]], "relaxed_in": "r²SCAN", "starting_structure": "a calculated one from the Alexandria database"}, "ground_state": {"method": "r²SCAN", "program": "dft", "energy_above_hull_meV_per_atom": 86}, "notes_on_the_results": {"notes": ["By their coarse meshes of k-points, the list's energies can be several meV off.", "The polarisation is averaged over about 0.1 eV, and is negative since it favours the minority spin.", "The opposed moments on Y are too small to count in the order's name, and over 0.5 μB they would make it ferrimagnetic.", "This is the lowest state found from 18 collinear starts. The list's distances and energies, per Fe or Co atom, are from rougher runs with fewer k-points, on the structure relaxed from parallel spins. With the two compared states relaxed and with the full k-points, the best other state lies 113 meV per Fe or Co atom higher. The list leaves out further states, from +250 up."]}}